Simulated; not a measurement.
{"formula": "AcMgTcO6", "space_group": "P312", "property": "band gap", "method": {"name": "HSE06, without phonons or spin–orbit coupling, but for the values that name the coupling", "program": "dft", "known_error": "In our tests on 25 oxides of early transition metals to which it gave 2 to 4 eV, HSE06 missed the measured gap, mostly an edge of absorption, by 0.4 eV on average, and was usually too wide."}, "notes": ["HSE06's band edges were sought on its k-mesh, at points where the ground state's bands lie at or near their edges, and where its own levels pointed to a narrower gap. So a place that symmetry doesn't fix is usually taken from those bands, and is only rough.", "The change that spin–orbit coupling makes to the gap is from HSE06 made self-consistent with it.", "Coordinates of k are in the reciprocal axes of the conventional cell."], "values": {"band_gap_eV": 2.36, "gap_type": "indirect", "valence_top_at": "near k = (0.25, −0.12, 0.08)", "conduction_bottom_at": "Γ", "least_direct_gap_eV": 2.39, "least_direct_gap_at": "Γ", "band_gap_with_spin_orbit_eV": 2.23, "least_direct_gap_with_spin_orbit_eV": 2.31}, "structure": {"cell": {"a": 5.221, "c": 5.254}, "sites": [["Mg", "1a", 0, 0, 0], ["Ac", "1d", "1/3", "2/3", 0.5], ["Tc", "1e", "2/3", "1/3", 0], ["O", "6l", 0.3579, 0.0598, 0.7943]], "relaxed_in": "r²SCAN", "starting_structure": "a calculated one from the Alexandria database"}, "ground_state": {"method": "r²SCAN", "program": "dft", "energy_above_hull_meV_per_atom": 50, "band_gap_eV": 1.45, "band_gap_with_spin_orbit_eV": 1.34, "magnetic_order": "none"}, "run_times": {"this_property": ["HSE06 single point with band energies, 2 runs (9 atoms): 60 s (5×5×5 k-mesh, bands at 4 k-points) and 62 s (4×4×4 k-mesh, bands at 2 k-points) on 16 vCPUs (Intel Xeon).", "HSE06+SOC single point with band energies (9 atoms, 4×4×4 k-mesh, bands at 2 k-points): 4.3 min on 32 vCPUs (Intel Xeon).", "Together these used 2.8 vCPU-hours."]}}